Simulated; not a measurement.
{"material": "amorphous As₂₄Ge₁₉Sb₁₁Se₄₆", "family": "infrared chalcogenide glasses", "design": {"base": "Se", "second": "Sb", "second_percent": 11, "third": "Ge", "third_percent": 19, "fourth": "As", "fourth_percent": 24}, "nominal_atomic_percent": {"As": 24.0, "Ge": 19.0, "Sb": 11.0, "Se": 46.0}, "method": "One cell of this glass, which learned potentials quenched from the melt and DFT then relaxed. One cell's values scatter about the glass's. The melts were cooled under a load, which was chosen to bring six trial glasses near their measured densities. So fast a quench leaves more disorder than a real glass has, and the composition may really crystallise or unmix. VASP then calculated the cells in r²SCAN+rVV10 at one k-point, without spin. A cell counts as relaxed if no force is over 0.15 eV/Å. A learned potential proposes how the ions follow a strain or a field, and directions in which it slides are pinned. That can leave one cell's modulus a fifth too high. The moduli are Voigt's averages, an upper bound. Neighbours are counted within 0.4 Å of the sum of their covalent radii but not across four-membered rings, and their means are over the atoms. The mean bond length averages each kind of bond's median. The formation energy is from the elements' crystals and molecules, whose runs had their own cutoff and k-meshes, with no correction. The electrons' responses are plain r²SCAN's. The spectrum is of independent electrons on a finer mesh, with the empty bands raised by HSE06's shift. Tauc's line is fitted where α is 100,000 to 400,000 per cm. The index is at 1550 nm, from that spectrum alone. The index leaves out the defects' absorption, below the Tauc gap or under 0.25 eV in r²SCAN. A nearly gapless cell's index can be a fifth from the others'.", "check_against_measurements": {"summary": "Against measurements on chalcogenide films and glasses, this method's mean error, and its root-mean-square error in a change, were: density 3% low and 4% (32 cases, and 1 with no value); Young's modulus 14% low and 20% (32 cases); index 7% high and 11% (18 cases); dielectric constant κ 4% high and 24% (8 cases, and 2 with no value); Tauc gap 22% low and 29% (27 cases). Over amorphous materials of all sorts, they were 1% high and 2% for 50 bond lengths, and 1% high and 13% for 53 coordination numbers. Between like materials the Tauc gap did no better than predicting no change. There were too few cases to judge dielectric constant κ. No formation energy or thermal conductivity was compared.", "properties": {"density": {"bar": "met", "least_change_taken_as_resolved": "10%"}, "Young's modulus": {"bar": "missed, with an error in a change of 20%, against a bar of 13% and 44% for predicting no change", "least_change_taken_as_resolved": "22%"}, "refractive index": {"bar": "missed, with an error in a change of 11%, against a bar of 3.5% and 22% for predicting no change", "least_change_taken_as_resolved": "13%"}, "mean bond length": {"bar": "missed, with an error in a change of 2.7% among films, against a bar of 2% and 22% for predicting no change", "least_change_taken_as_resolved": "4%"}, "mean coordination number": {"bar": "missed, with an error in a change of 13% (15% among films), against a bar of 10% and 69% for predicting no change", "least_change_taken_as_resolved": "17%"}}, "failed": {"Tauc gap, between like materials": "an error in a change of 29%, against a bar of 9% and 24% for predicting no change"}}, "atoms_in_the_cell": {"As": 25, "Ge": 19, "Sb": 11, "Se": 47}, "density_g_per_cm3": 4.713, "youngs_modulus_gpa": 23.909, "mean_coordination": 2.784, "mean_bond_length_angstrom": 2.484, "formation_energy_ev_per_atom": -0.093, "bulk_modulus_gpa": 18.262, "shear_modulus_gpa": 9.326, "failures": [], "structure_from_the_learned_potential": {"cubic_cell_side_angstrom": 14.229, "positions_angstrom": {"As": [[11.067, 5.647, 13.181], [6.906, 0.134, 6.558], [13.601, 12.988, 6.391], [7.431, 13.985, 10.246], [1.105, 13.06, 8.248], [1.396, 13.142, 4.922], [2.376, 6.065, 10.777], [2.084, 12.844, 12.773], [4.608, 1.182, 9.262], [4.774, 2.866, 11.066], [9.047, 10.695, 11.026], [7.418, 12.601, 8.231], [3.806, 4.488, 9.474], [12.498, 7.913, 3.536], [6.222, 2.176, 7.696], [10.701, 1.867, 6.86], [5.154, 2.87, 4.352], [8.967, 11.584, 5.37], [9.827, 12.507, 7.49], [5.162, 11.257, 10.477], [12.87, 8.596, 1.151], [13.928, 12.462, 13.896], [9.555, 13.171, 11.183], [2.156, 10.862, 8.055], [2.381, 0.271, 6.684]], "Ge": [[10.41, 5.807, 5.245], [7.024, 11.669, 14.217], [5.453, 7.778, 5.746], [3.429, 3.5, 2.757], [8.553, 13.442, 13.399], [6.646, 10.18, 12.183], [3.318, 11.549, 0.244], [3.445, 9.815, 11.43], [2.031, 3.926, 13.762], [8.29, 2.804, 12.845], [14.128, 9.871, 8.083], [10.109, 2.14, 3.476], [9.807, 7.738, 12.875], [13.018, 3.396, 8.49], [9.522, 12.818, 2.384], [8.814, 9.168, 5.948], [4.625, 13.662, 6.044], [10.435, 10.475, 8.804], [13.141, 6.588, 14.021]], "Sb": [[9.853, 5.182, 1.324], [13.157, 1.786, 13.315], [1.308, 8.496, 1.53], [2.072, 0.263, 2.539], [6.984, 6.593, 3.159], [2.063, 2.517, 9.168], [2.21, 5.629, 5.116], [6.568, 7.486, 12.384], [2.368, 10.616, 5.355], [12.625, 6.948, 10.181], [8.419, 2.022, 9.242]], "Se": [[6.82, 8.943, 7.281], [10.646, 9.988, 12.661], [10.762, 2.747, 1.279], [12.226, 1.123, 8.603], [1.327, 10.915, 11.549], [3.294, 5.764, 12.977], [0.141, 4.697, 0.821], [8.414, 0.447, 3.398], [13.489, 4.48, 10.552], [4.622, 0.543, 3.851], [8.052, 8.024, 0.283], [6.509, 5.687, 5.518], [3.85, 7.871, 10.135], [0.053, 7.475, 8.215], [1.383, 2.134, 12.352], [4.832, 11.432, 5.363], [10.583, 13.501, 0.41], [1.7, 11.053, 1.984], [1.271, 2.58, 3.357], [3.473, 5.858, 2.817], [8.258, 10.88, 1.862], [3.724, 3.648, 6.095], [10.276, 2.307, 11.803], [12.02, 1.639, 4.819], [10.933, 11.77, 3.994], [10.464, 8.44, 7.515], [7.085, 3.689, 10.817], [4.056, 9.374, 13.715], [12.233, 5.533, 3.552], [11.006, 4.203, 7.507], [14.132, 7.733, 12.165], [9.191, 7.942, 3.866], [8.656, 7.205, 10.856], [13.789, 0.13, 1.177], [5.513, 8.722, 3.566], [5.176, 12.567, 1.264], [8.887, 3.896, 4.517], [0.665, 3.462, 7.073], [0.636, 8.09, 4.011], [7.049, 1.022, 13.698], [12.627, 10.63, 9.802], [13.201, 10.639, 6.01], [7.655, 4.621, 14.185], [3.824, 2.705, 0.592], [3.274, 7.544, 6.622], [4.57, 13.113, 11.769], [13.083, 13.769, 12.002]]}}, "structure_relaxed_by_dft": {"cubic_cell_side_angstrom": 14.303, "positions_angstrom": {"As": [[11.146, 5.558, 13.121], [6.981, 0.404, 6.594], [13.902, 13.148, 6.282], [7.394, 13.952, 10.197], [1.371, 13.103, 8.093], [1.585, 13.256, 4.666], [2.524, 6.152, 10.852], [1.845, 12.723, 12.633], [4.467, 1.061, 9.445], [4.672, 2.779, 11.238], [8.964, 10.578, 11.086], [7.622, 12.767, 8.072], [3.743, 4.371, 9.578], [12.542, 7.786, 3.777], [6.081, 2.2, 7.963], [10.782, 1.829, 6.898], [5.236, 3.055, 4.293], [9.07, 11.765, 5.346], [10.039, 12.724, 7.369], [5.513, 11.22, 10.861], [12.707, 8.323, 1.322], [13.777, 12.447, 13.447], [9.378, 13.055, 11.355], [2.362, 10.891, 7.756], [2.498, 0.338, 6.457]], "Ge": [[10.477, 5.769, 5.381], [6.508, 11.842, 0.104], [5.544, 7.816, 5.738], [3.373, 3.622, 2.823], [8.274, 13.386, 13.532], [6.964, 10.161, 12.591], [2.792, 11.442, 0.218], [3.718, 9.784, 11.586], [2.006, 3.888, 13.813], [8.209, 2.805, 12.989], [0.088, 9.965, 7.958], [10.277, 2.186, 3.498], [9.885, 7.672, 12.893], [13.112, 3.593, 8.498], [9.418, 12.897, 2.388], [8.945, 9.348, 5.952], [4.786, 13.887, 5.919], [10.605, 10.716, 8.889], [13.197, 6.46, 14.074]], "Sb": [[10.044, 5.165, 1.267], [13.255, 1.691, 13.172], [1.032, 8.551, 1.718], [2.402, 0.365, 2.352], [7.188, 6.806, 3.109], [1.949, 2.465, 9.243], [2.233, 5.724, 5.23], [6.547, 7.563, 12.959], [2.651, 10.815, 5.066], [12.842, 7.379, 10.246], [8.395, 2.023, 9.443]], "Se": [[6.912, 9.031, 7.233], [10.885, 9.79, 12.374], [11.018, 2.748, 1.314], [12.379, 1.274, 8.655], [1.621, 10.838, 11.122], [3.406, 5.625, 13.042], [0.136, 4.607, 0.826], [8.557, 0.559, 3.45], [13.567, 4.73, 10.524], [4.825, 0.679, 3.664], [8.481, 8.234, 0.455], [6.639, 5.754, 5.431], [4.315, 7.756, 10.431], [0.229, 7.583, 8.241], [1.493, 2.095, 12.378], [5.079, 11.612, 5.516], [10.381, 13.476, 0.346], [0.883, 11.136, 1.722], [1.337, 2.532, 3.418], [3.366, 5.966, 2.865], [7.593, 11.432, 2.32], [3.822, 3.661, 6.106], [10.128, 2.215, 11.867], [12.157, 1.682, 4.902], [10.963, 11.819, 3.847], [10.603, 8.696, 7.521], [6.965, 3.69, 10.98], [3.565, 9.256, 13.921], [12.437, 5.406, 3.889], [11.016, 4.246, 7.548], [0.013, 7.806, 12.423], [9.289, 8.207, 3.84], [8.385, 7.02, 11.163], [13.853, 14.262, 0.785], [5.475, 8.741, 3.541], [4.461, 12.343, 1.616], [9.019, 3.881, 4.556], [0.705, 3.553, 7.081], [0.592, 8.249, 4.282], [6.926, 1.056, 13.828], [12.978, 10.582, 9.778], [13.172, 10.918, 6.076], [7.738, 4.556, 0.205], [3.809, 2.724, 0.682], [3.417, 7.581, 6.721], [4.955, 12.93, 12.392], [13.059, 13.946, 11.616]]}}, "run_times": ["melt and quench on a learned NEP in LAMMPS, and an anneal on PET-MAD-S 1.6, 6 runs (98 to 102 atoms): 1,556 to 1,648 s each on 4 vCPUs (AMD EPYC).", "r²SCAN+rVV10 relaxation in VASP, 6 runs (98 to 102 atoms): 429 to 1,632 s each on 16 vCPUs (AMD EPYC).", "r²SCAN response to a field in VASP, 4 runs (98 to 102 atoms): 2,471 to 4,043 s each on 16 vCPUs (AMD EPYC).", "r²SCAN+rVV10 force constants in VASP, 3 runs (98 to 102 atoms): 418 to 565 s each on 16 vCPUs (AMD EPYC, Intel Xeon).", "r²SCAN+rVV10 elastic constants in VASP, 6 runs (98 to 102 atoms): 713 to 1,601 s each on 16 vCPUs (AMD EPYC, Intel Xeon).", "HSE06 levels in VASP, 4 runs (98 to 102 atoms): 127 to 278 s each on 16 vCPUs (AMD EPYC, Intel Xeon).", "r²SCAN optical spectrum in VASP, 4 runs (98 to 102 atoms): 464 to 947 s each on 16 vCPUs (AMD EPYC, Intel Xeon).", "r²SCAN+rVV10 force constants in VASP, with no result: 281 s on 16 vCPUs (AMD EPYC)."]}